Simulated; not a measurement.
{"case": "P in place of Ge at the interface of NiGe(010) on Ge(001)", "method": "The results below are calculated by density functional theory, and not measured. Each follows the name of its functional. The learned potential PET-MAD relaxed 255 starting structures. From its lowest and displacements of the best, r²SCAN in our DFT code (PAW, 500 eV, Gaussian smearing of 0.1 eV) relaxed 23 to 0.02 eV/Å on a shifted 3×3 k-mesh, and gave the listed sites' values on 5×5. The slab has a dipole correction. Its two ends are held, at the distance that PET-MAD's relaxation or else the clean cell gave, unless r²SCAN's stress across it was over 0.3 GPa and so reset that. HSE06, also in our DFT code, ran on the whole cell at r²SCAN's structures. Its value is its difference from r²SCAN on 2×2, added to r²SCAN's. Taking that on 2×2 with another shift instead moves the energies and shifts that are given by up to 0.05 eV. For 4 of HSE06's sites our DFT code warned that a state with a gap or unpaired electrons might lie lower, which wasn't pursued. Band edges are the bulk crystal's in the same functional, placed in the cell by the potential at its atoms. For the lower density, only each region's lowest site, and any undistorted rival of a distorted one, were relaxed again by r²SCAN in a wider cell, with spin where they had it and values on 3×3. The meshes leave a change of under about 0.03 eV between the densities unresolved. A site has spin only where a moment is given. Nothing has spin–orbit coupling.", "check_against_measurements": "This method failed its check against measurements: r²SCAN missed 14 segregation and partition energies at silicides and germanides by 0.46 eV (root mean square), against 0.28 eV for guessing zero, though nearly all of those rest on one study each and about half weren't at equilibrium. Its shifts at the lowest site missed 22 measured changes in the effective barrier, mostly at unknown densities of dopant, by 0.26 eV, against 0.29 eV for guessing no change, and had the right sign for only 11 of the 15 that were 0.1 eV or more. No measurement tested the segregation energy from the semiconductor's interior, which site is lowest, the barriers themselves, or any value in HSE06 or at the lower density.", "numerical_checks": "In 24 cases at contacts, r²SCAN single points in VASP came within 0.08 eV of our DFT code's for one segregation energy each and any shift, and a finer k-mesh moved those by up to 0.04 eV. A longer search found no lower site for that energy but for a form of Se in Si that only a dense sheet can take. A slab thinner by a fifth moved four dopants' energies at one contact by up to 0.07 eV from the semiconductor's interior and 0.13 eV from the metal's.", "limits": "This is one ordered interface at 0 K, with one dopant atom in each cell. It has no steps, dislocations, vacancies, clusters or second phases, which can dominate a real sample, and nothing tests whether so much of the dopant would dissolve.", "interface": "Calculated figures here are r²SCAN's, unless another method is named. NiGe (MnP type, space group Pnma, with a = 5.31, b = 3.45 and c = 5.80 Å before straining) is laid with its (010) face on Ge(001), and its [0 0 1] direction along the semiconductor's [1 0 0]. The semiconductor has r²SCAN's own lattice, and the contact is strained to fit it, by −2.2% along that direction and +6.9% across it. This orientation was picked because it fits a small cell, and needn't be the one in which a real film grows. The Ge ends in a plane of 4 Ge. The next plane has 2 Ge, and the one over it 4 Ni and 4 Ge. At the interface, 2 Ge lie off the contact's own sites, and are counted with it. The bonds from the semiconductor to the contact, up to 1.2 times the sum of the covalent radii, are 6 Ge–Ni of 2.45 to 2.54 Å and 4 Ge–Ge of 2.48 to 2.53 Å. The slab has 30 Å of the semiconductor under 16 Å of the contact. The contact's far face is held on the strained crystal's sites, and is bare. Hydrogen closes every bond of the semiconductor's far face. The learned potential PET-MAD searched over where each crystal ends and how the two lie, with single atoms of Ni and Ge added or removed, and r²SCAN relaxed 10 of its lowest structures. The lowest of those was taken. Short anneals with that potential then found no lower arrangement of the same atoms. The search may have missed a lower structure, and kept only abrupt ones, so any mixing or further reaction of the two crystals is left out. The structure wasn't compared with a measured one.", "definitions": "The segregation energy is that of the cell with P on the lowest site found at the interface, less that with it on the lowest found in one side's interior, both in place of Ge. It is negative where the dopant prefers the interface, which reaches from about 3.9 Å under the boundary to 4.3 Å over it. The boundary is the height at which Ge, below, meets NiGe. The energies in sites count from that lowest site at the interface. Every cell is neutral and has one dopant, so in an interior too the dopants form a sheet. Its carriers can pass to the other side, 1 to 2 nm away, so that reference isn't a bulk crystal's at a set Fermi level. The shift is the doped cell's barrier for electrons less the clean cell's, from the electrostatic potential at the deep atoms of each side, so that it includes any band bending in the first 1 to 2 nm. The barrier for holes changes by as much the other way. A barrier lies between the Fermi level and a band edge of bulk Ge, and is negative where the Fermi level is in that band. P was also tried in place of Ni or as an interstitial, with DFT only where the potential put that near the lowest. Sites that replace different atoms are compared at the chemical potentials that the crystals Ge and NiGe set.", "warnings": ["HSE06 had a coarse k-mesh here, on which other contacts' shifts were up to about 0.1 eV off.", "Some of these results are doubtful; see the notes after them."], "dopant_density_in_1e14_per_cm2": 1.55, "segregation_energy_eV": {"from the interior of Ge": {"r2SCAN": -1.28, "HSE06": -1.27}, "from the interior of NiGe": {"r2SCAN": -0.23, "HSE06": -0.28}}, "electron_barrier_shift_eV": {"r2SCAN": -0.02, "HSE06": -0.01}, "lowest_site_at_the_interface": {"relaxed_in": "r2SCAN", "place": "the second atomic layer of NiGe", "sort": "in place of Ge", "height_over_the_boundary_A": 2.0, "neighbours": "4 Ni at 2.21 to 2.28 Å and 1 Ge at 2.31 Å", "replaces_atom": 88}, "partition_energy_eV": {"inside NiGe less inside Ge": {"r2SCAN": -1.05, "HSE06": -0.99}}, "barriers_eV": {"r2SCAN": {"clean": {"for electrons": 0.35, "for holes": 0.01}, "doped": {"for electrons": 0.33, "for holes": 0.03}}, "HSE06": {"clean": {"for electrons": 0.64, "for holes": 0.11}, "doped": {"for electrons": 0.63, "for holes": 0.12}}}, "at_a_lower_density_in_r2SCAN": {"dopant_density_in_1e14_per_cm2": 0.78, "segregation_energy_eV": {"from the interior of Ge": -1.12, "from the interior of NiGe": -0.26}, "electron_barrier_shift_eV": -0.01, "neighbours_at_the_interface": "4 Ni at 2.20 to 2.27 Å and 1 Ge at 2.30 Å"}, "sites": [{"relaxed_in": "r2SCAN", "place": "the interior of Ge", "sort": "in place of Ge", "height_over_the_boundary_A": -16.0, "neighbours": "4 Ge at 2.45 Å", "replaces_atom": 40, "counts_as_the_interface": false, "energy_eV": {"r2SCAN": 1.28, "HSE06": 1.27}, "raises_the_upper_ends_levels_against_the_lowers_by_eV": {"r2SCAN": 0.7}}, {"relaxed_in": "r2SCAN", "place": "the seventh atomic layer of Ge", "sort": "in place of Ge", "height_over_the_boundary_A": -8.9, "neighbours": "4 Ge at 2.43 to 2.45 Å", "replaces_atom": 45, "counts_as_the_interface": false, "energy_eV": {"r2SCAN": 1.11}, "raises_the_upper_ends_levels_against_the_lowers_by_eV": {"r2SCAN": 0.62}}, {"relaxed_in": "r2SCAN", "place": "the third atomic layer of Ge", "sort": "in place of Ge", "height_over_the_boundary_A": -3.2, "neighbours": "4 Ge at 2.40 to 2.46 Å", "replaces_atom": 76, "counts_as_the_interface": true, "energy_eV": {"r2SCAN": 0.73, "HSE06": 0.62}, "electron_barrier_shift_eV": {"r2SCAN": -0.4, "HSE06": -0.46}}, {"relaxed_in": "r2SCAN", "place": "the first atomic layer of Ge", "sort": "in place of Ge", "height_over_the_boundary_A": -0.5, "neighbours": "1 Ni at 2.26 Å and 3 Ge at 2.36 to 2.43 Å", "replaces_atom": 78, "counts_as_the_interface": true, "energy_eV": {"r2SCAN": 0.63}, "electron_barrier_shift_eV": {"r2SCAN": -0.12}}, {"relaxed_in": "r2SCAN", "place": "the first atomic layer of NiGe", "sort": "in place of Ge", "height_over_the_boundary_A": 0.4, "neighbours": "4 Ge at 2.32 to 2.51 Å and 1 Ni at 2.33 Å", "replaces_atom": 101, "counts_as_the_interface": true, "energy_eV": {"r2SCAN": 0.25}, "electron_barrier_shift_eV": {"r2SCAN": -0.04}}, {"relaxed_in": "r2SCAN", "place": "the second atomic layer of NiGe", "sort": "in place of Ge", "height_over_the_boundary_A": 1.9, "neighbours": "4 Ni at 2.23 to 2.36 Å and 1 Ge at 2.40 Å", "replaces_atom": 87, "counts_as_the_interface": true, "energy_eV": {"r2SCAN": 0.25}, "electron_barrier_shift_eV": {"r2SCAN": 0.01}}, {"relaxed_in": "r2SCAN", "place": "the second atomic layer of NiGe", "sort": "in place of Ge", "height_over_the_boundary_A": 2.0, "neighbours": "4 Ni at 2.21 to 2.28 Å and 1 Ge at 2.31 Å", "replaces_atom": 88, "counts_as_the_interface": true, "energy_eV": {"r2SCAN": 0.0, "HSE06": 0.0}, "electron_barrier_shift_eV": {"r2SCAN": -0.02, "HSE06": -0.01}}, {"relaxed_in": "r2SCAN", "place": "the third atomic layer of NiGe", "sort": "in place of Ge", "height_over_the_boundary_A": 3.3, "neighbours": "6 Ni at 2.20 to 2.44 Å", "replaces_atom": 93, "counts_as_the_interface": true, "energy_eV": {"r2SCAN": 0.29}, "electron_barrier_shift_eV": {"r2SCAN": -0.02}}, {"relaxed_in": "r2SCAN", "place": "the interior of NiGe", "sort": "in place of Ge", "height_over_the_boundary_A": 8.4, "neighbours": "6 Ni at 2.20 to 2.37 Å", "replaces_atom": 133, "counts_as_the_interface": false, "energy_eV": {"r2SCAN": 0.23, "HSE06": 0.28}}, {"relaxed_in": "r2SCAN", "place": "the interior of NiGe", "sort": "in place of Ge", "height_over_the_boundary_A": 8.4, "neighbours": "6 Ni at 2.23 to 2.36 Å", "replaces_atom": 134, "counts_as_the_interface": false, "energy_eV": {"r2SCAN": 0.28}}], "change_in_an_electrons_potential_energy": {"about": "In r²SCAN, with the dopant on that lowest site: the median over the other atoms in slices of 4 Å, against the deep atoms of Ge.", "height_over_the_boundary_A": [-29, -26, -22, -17, -14, -10, -6, -2, 2, 6, 10, 14, 17], "eV": [0.0, 0.0, 0.0, 0.0, 0.0, 0.0, 0.0, 0.0, -0.03, 0.01, 0.02, 0.02, 0.02]}, "structures": {"about": "Cartesian positions in Å, both relaxed in r²SCAN. The doped one has the lowest site at the interface, and began from PET-MAD's relaxed structure. Atoms count from 1.", "cell": [[8.0261, 0.0, 0.0], [0.0, 8.0261, 0.0], [0.0, 0.0, 61.1142]], "boundary_z": 37.95, "held_atoms": [1, 2, 8, 9, 15, 16, 22, 23, 29, 30, 31, 32, 33, 34, 35, 36, 144, 145, 148, 149, 151, 152, 153, 154, 168, 169, 172, 173, 175, 176, 177, 178], "clean": ["Ge 3.985 5.715 7.808", "Ge 5.991 2.055 9.137", "Ge 5.990 4.057 10.553", "Ge 7.996 8.018 11.969", "Ge 7.996 1.998 13.388", "Ge 1.976 6.015 14.808", "Ge 1.975 8.021 16.228", "Ge 3.984 1.701 7.810", "Ge 5.990 6.068 9.138", "Ge 5.990 0.044 10.553", "Ge 7.996 4.005 11.969", "Ge 7.996 6.011 13.388", "Ge 1.976 2.002 14.808", "Ge 1.975 4.008 16.229", "Ge 7.997 5.714 7.810", "Ge 1.977 2.055 9.137", "Ge 1.977 4.057 10.553", "Ge 3.983 8.018 11.969", "Ge 3.983 1.998 13.388", "Ge 5.989 6.015 14.808", "Ge 5.988 8.021 16.229", "Ge 7.997 1.702 7.808", "Ge 1.979 6.068 9.137", "Ge 1.977 0.044 10.552", "Ge 3.983 4.005 11.969", "Ge 3.983 6.011 13.388", "Ge 5.989 2.002 14.808", "Ge 5.988 4.008 16.228", "H 3.984 4.208 7.546", "H 3.985 6.365 6.424", "H 3.985 2.345 6.423", "H 3.983 0.193 7.555", "H 7.997 6.357 6.423", "H 7.998 4.206 7.557", "H 7.997 2.353 6.425", "H 7.997 0.195 7.545", "Ge 3.982 4.007 17.649", "Ge 3.981 6.013 19.071", "Ge 5.987 1.998 20.492", "Ge 5.987 4.005 21.912", "Ge 7.994 8.017 23.334", "Ge 7.992 1.996 24.757", "Ge 1.972 6.005 26.178", "Ge 1.973 8.015 27.591", "Ge 3.988 4.002 29.017", "Ge 3.981 8.020 17.650", "Ge 3.981 2.000 19.071", "Ge 5.987 6.012 20.492", "Ge 5.986 8.018 21.915", "Ge 7.991 4.004 23.335", "Ge 7.992 6.010 24.756", "Ge 1.973 2.000 26.177", "Ge 1.970 4.002 27.607", "Ge 3.969 8.012 29.023", "Ge 7.994 4.007 17.650", "Ge 7.994 6.013 19.071", "Ge 1.974 1.999 20.492", "Ge 1.973 4.005 21.915", "Ge 3.978 8.017 23.335", "Ge 3.979 1.997 24.756", "Ge 5.986 6.013 26.178", "Ge 5.983 8.015 27.607", "Ge 7.982 3.999 29.023", "Ge 7.995 8.020 17.649", "Ge 7.994 2.000 19.071", "Ge 1.974 6.011 20.492", "Ge 1.974 8.018 21.912", "Ge 3.981 4.004 23.334", "Ge 3.979 6.009 24.757", "Ge 5.985 1.992 26.178", "Ge 5.986 4.002 27.591", "Ge 8.001 8.015 29.017", "Ge 3.977 6.003 30.444", "Ge 5.981 1.965 31.864", "Ge 5.987 4.000 33.226", "Ge 0.027 -0.008 34.689", "Ge 7.961 1.966 36.166", "Ge 1.948 5.581 37.628", "Ge 3.978 1.997 30.438", "Ge 5.988 6.033 31.862", "Ge 5.971 8.010 33.342", "Ge 7.919 3.984 34.728", "Ge 8.013 6.022 36.116", "Ge 2.004 2.338 37.580", "Ni 1.621 3.924 39.402", "Ni 3.011 1.467 39.757", "Ge 3.442 7.171 39.843", "Ge 3.871 3.699 39.835", "Ni 1.663 7.897 41.412", "Ni 1.603 3.942 43.043", "Ni 3.154 1.412 42.972", "Ni 3.164 5.394 41.358", "Ge 0.844 5.525 41.235", "Ge 3.316 7.098 43.036", "Ge 3.941 3.741 43.020", "Ge 1.482 2.252 41.350", "Ni 1.658 7.904 44.644", "Ni 3.160 5.394 44.689", "Ge 0.808 5.582 44.674", "Ge 1.494 2.205 44.670", "Ge 5.664 3.999 38.279", "Ge 7.990 1.990 30.444", "Ge 1.968 5.978 31.864", "Ge 1.974 8.013 33.226", "Ge 4.040 4.005 34.689", "Ge 3.948 5.979 36.166", "Ge 5.961 1.568 37.628", "Ge 7.991 6.010 30.438", "Ge 1.975 2.020 31.862", "Ge 1.958 3.997 33.342", "Ge 3.906 7.997 34.728", "Ge 4.000 2.009 36.116", "Ge 6.017 6.352 37.580", "Ni 5.634 7.937 39.402", "Ni 7.024 5.480 39.757", "Ge 7.455 3.158 39.843", "Ge 7.885 7.712 39.835", "Ni 5.676 3.884 41.412", "Ni 5.616 7.955 43.043", "Ni 7.167 5.425 42.972", "Ni 7.177 1.381 41.358", "Ge 4.857 1.512 41.235", "Ge 7.329 3.085 43.036", "Ge 7.954 7.754 43.020", "Ge 5.495 6.265 41.350", "Ni 5.671 3.891 44.644", "Ni 7.173 1.381 44.689", "Ge 4.821 1.569 44.674", "Ge 5.507 6.218 44.670", "Ge 1.651 8.012 38.279", "Ni 5.644 7.931 46.319", "Ni 7.140 5.427 46.346", "Ge 7.312 3.100 46.333", "Ge 7.992 7.752 46.331", "Ni 5.672 3.890 48.016", "Ni 5.629 7.937 49.647", "Ni 7.141 5.429 49.650", "Ni 7.174 1.380 47.969", "Ge 4.839 1.558 47.992", "Ge 7.332 3.082 49.636", "Ge 7.960 7.753 49.637", "Ge 5.490 6.231 47.989", "Ni 5.668 3.887 51.264", "Ni 5.629 7.942 52.956", "Ni 7.132 5.433 52.956", "Ni 7.174 1.377 51.282", "Ge 4.840 1.564 51.323", "Ge 7.310 3.095 52.956", "Ge 7.966 7.765 52.956", "Ge 5.484 6.222 51.320", "Ni 5.661 3.897 54.614", "Ni 7.165 1.387 54.614", "Ge 4.827 1.565 54.614", "Ge 5.484 6.234 54.614", "Ni 1.631 3.918 46.319", "Ni 3.127 1.414 46.346", "Ge 3.299 7.114 46.333", "Ge 3.979 3.739 46.331", "Ni 1.659 7.903 48.016", "Ni 1.616 3.924 49.647", "Ni 3.128 1.416 49.650", "Ni 3.161 5.393 47.969", "Ge 0.826 5.571 47.992", "Ge 3.319 7.095 49.636", "Ge 3.947 3.740 49.637", "Ge 1.477 2.218 47.989", "Ni 1.655 7.900 51.264", "Ni 1.616 3.929 52.956", "Ni 3.119 1.419 52.956", "Ni 3.161 5.390 51.282", "Ge 0.827 5.577 51.323", "Ge 3.296 7.108 52.956", "Ge 3.953 3.752 52.956", "Ge 1.471 2.209 51.320", "Ni 1.648 7.910 54.614", "Ni 3.151 5.400 54.614", "Ge 0.814 5.578 54.614", "Ge 1.470 2.221 54.614"], "doped": ["Ge 3.985 5.715 7.792", "Ge 5.991 2.055 9.122", "Ge 5.989 4.057 10.538", "Ge 7.995 8.019 11.955", "Ge 7.994 2.000 13.375", "Ge 1.974 6.018 14.797", "Ge 1.973 8.024 16.218", "Ge 3.984 1.701 7.794", "Ge 5.990 6.068 9.122", "Ge 5.989 0.044 10.538", "Ge 7.995 4.007 11.956", "Ge 7.994 6.013 13.376", "Ge 1.974 2.005 14.797", "Ge 1.973 4.011 16.218", "Ge 7.998 5.714 7.795", "Ge 1.977 2.055 9.122", "Ge 1.976 4.057 10.538", "Ge 3.982 8.020 11.956", "Ge 3.981 2.000 13.376", "Ge 5.987 6.018 14.797", "Ge 5.986 8.024 16.218", "Ge 7.997 1.702 7.792", "Ge 1.979 6.068 9.122", "Ge 1.977 0.044 10.538", "Ge 3.982 4.006 11.956", "Ge 3.981 6.013 13.375", "Ge 5.987 2.005 14.797", "Ge 5.986 4.011 16.218", "H 3.984 4.208 7.530", "H 3.985 6.365 6.409", "H 3.985 2.345 6.408", "H 3.983 0.193 7.540", "H 7.997 6.357 6.408", "H 7.998 4.206 7.542", "H 7.997 2.353 6.409", "H 7.998 0.195 7.529", "Ge 3.979 4.010 17.640", "Ge 3.977 6.017 19.062", "Ge 5.984 2.003 20.484", "Ge 5.982 4.010 21.905", "Ge 7.989 8.022 23.330", "Ge 7.986 2.002 24.752", "Ge 1.967 6.011 26.174", "Ge 1.967 8.022 27.586", "Ge 3.977 4.007 29.020", "Ge 3.979 8.024 17.640", "Ge 3.977 2.004 19.062", "Ge 5.984 6.017 20.484", "Ge 5.982 8.023 21.908", "Ge 7.986 4.009 23.330", "Ge 7.986 6.016 24.752", "Ge 1.967 2.006 26.172", "Ge 1.964 4.008 27.604", "Ge 3.961 8.020 29.021", "Ge 7.992 4.010 17.640", "Ge 7.991 6.017 19.062", "Ge 1.970 2.004 20.485", "Ge 1.968 4.010 21.908", "Ge 3.974 8.022 23.329", "Ge 3.974 2.003 24.750", "Ge 5.979 6.018 26.175", "Ge 5.976 8.021 27.604", "Ge 7.975 4.006 29.020", "Ge 7.992 8.023 17.640", "Ge 7.991 2.004 19.062", "Ge 1.970 6.016 20.484", "Ge 1.969 8.023 21.906", "Ge 3.977 4.009 23.328", "Ge 3.973 6.015 24.751", "Ge 5.978 1.998 26.174", "Ge 5.977 4.007 27.591", "Ge 7.994 8.022 29.013", "Ge 3.966 6.012 30.444", "Ge 5.976 1.972 31.863", "Ge 5.981 4.011 33.219", "Ge 0.006 -0.005 34.713", "Ge 7.935 1.988 36.166", "Ge 1.959 5.586 37.624", "Ge 3.967 2.002 30.443", "Ge 5.980 6.043 31.856", "Ge 5.966 8.017 33.340", "Ge 7.909 4.000 34.727", "Ge 7.993 6.019 36.147", "Ge 1.992 2.343 37.542", "Ni 1.761 3.903 39.395", "Ni 3.060 1.558 39.764", "Ge 3.459 7.206 39.834", "P 3.900 3.634 39.884", "Ni 1.682 7.909 41.384", "Ni 1.609 3.953 43.026", "Ni 3.178 1.389 42.953", "Ni 3.218 5.317 41.260", "Ge 0.875 5.530 41.211", "Ge 3.320 7.054 42.995", "Ge 3.946 3.731 43.039", "Ge 1.490 2.247 41.376", "Ni 1.671 7.901 44.620", "Ni 3.163 5.388 44.688", "Ge 0.811 5.580 44.656", "Ge 1.500 2.207 44.650", "Ge 5.605 3.993 38.373", "Ge 7.983 1.997 30.441", "Ge 1.956 5.988 31.866", "Ge 1.954 8.017 33.240", "Ge 4.035 4.014 34.683", "Ge 3.941 5.989 36.153", "Ge 5.944 1.591 37.643", "Ge 7.984 6.018 30.434", "Ge 1.961 2.023 31.868", "Ge 1.949 4.005 33.342", "Ge 3.902 8.007 34.721", "Ge 4.001 2.017 36.108", "Ge 5.978 6.342 37.602", "Ni 5.651 7.948 39.405", "Ni 7.023 5.492 39.760", "Ge 7.527 3.188 39.829", "Ge 7.904 7.710 39.821", "Ni 5.610 3.893 41.336", "Ni 5.635 7.933 43.051", "Ni 7.168 5.422 42.938", "Ni 7.203 1.397 41.332", "Ge 4.889 1.486 41.251", "Ge 7.316 3.092 43.010", "Ge 7.970 7.756 42.998", "Ge 5.500 6.283 41.341", "Ni 5.680 3.882 44.647", "Ni 7.181 1.381 44.669", "Ge 4.828 1.557 44.665", "Ge 5.515 6.204 44.664", "Ge 1.681 8.034 38.284", "Ni 5.654 7.925 46.303", "Ni 7.148 5.422 46.338", "Ge 7.319 3.094 46.326", "Ge 8.003 7.751 46.316", "Ni 5.676 3.887 48.008", "Ni 5.633 7.937 49.640", "Ni 7.143 5.427 49.645", "Ni 7.178 1.376 47.959", "Ge 4.841 1.552 47.984", "Ge 7.332 3.079 49.631", "Ge 7.963 7.753 49.633", "Ge 5.497 6.230 47.980", "Ni 5.670 3.886 51.262", "Ni 5.629 7.942 52.956", "Ni 7.132 5.433 52.956", "Ni 7.176 1.376 51.280", "Ge 4.842 1.562 51.321", "Ge 7.310 3.095 52.956", "Ge 7.966 7.765 52.956", "Ge 5.487 6.223 51.318", "Ni 5.661 3.897 54.614", "Ni 7.165 1.387 54.614", "Ge 4.827 1.565 54.614", "Ge 5.484 6.234 54.614", "Ni 1.633 3.916 46.312", "Ni 3.128 1.413 46.333", "Ge 3.301 7.113 46.325", "Ge 3.981 3.734 46.331", "Ni 1.662 7.901 48.008", "Ni 1.619 3.922 49.641", "Ni 3.131 1.414 49.649", "Ni 3.165 5.393 47.962", "Ge 0.829 5.570 47.987", "Ge 3.322 7.093 49.632", "Ge 3.951 3.739 49.633", "Ge 1.482 2.215 47.984", "Ni 1.657 7.898 51.262", "Ni 1.616 3.929 52.956", "Ni 3.119 1.420 52.956", "Ni 3.162 5.390 51.279", "Ge 0.827 5.575 51.320", "Ge 3.297 7.108 52.956", "Ge 3.953 3.752 52.956", "Ge 1.473 2.209 51.319", "Ni 1.648 7.910 54.614", "Ni 3.152 5.400 54.614", "Ge 0.814 5.578 54.614", "Ge 1.471 2.221 54.614"]}, "notes_on_the_results": {"warnings": ["In r²SCAN the Fermi level of the clean and doped cells lies at or past a band edge of Ge. Carriers then limit the shift, which depends on the method's gap and the slab's thickness.", "In r²SCAN a site about halfway to the interior of Ge differs from the like site there by −0.17 eV, so that reference depends on its depth or its neighbours.", "In r²SCAN the segregation energy from Ge changes by +0.16 eV at the lower density, so the main value isn't a lone dopant's."]}, "run_times": ["r²SCAN relaxation in our DFT code, 25 runs (178 atoms): 524 to 1,313 s each on 16 vCPUs (AMD EPYC).", "search of the dopant's sites with the learned potential PET-MAD (178 atoms): 715 s on 16 vCPUs (AMD EPYC).", "r²SCAN single point in our DFT code, 12 runs (2 to 178 atoms): 5 to 235 s each on 16 vCPUs (AMD EPYC).", "r²SCAN single point in our DFT code, 14 runs (178 atoms): 205 to 636 s each on 32 vCPUs (AMD EPYC).", "HSE06 single point in our DFT code, 10 runs (178 atoms): 319 to 459 s each on 32 vCPUs (AMD EPYC).", "r²SCAN relaxation in our DFT code, 6 runs (356 atoms): 485 to 1,138 s each on 32 vCPUs (AMD EPYC).", "r²SCAN single point in our DFT code, 4 runs (356 atoms): 541 to 1,241 s each on 60 vCPUs (AMD EPYC, Intel Xeon).", "r²SCAN band edges of a bulk crystal in our DFT code, 2 runs (2 atoms): 6 to 7 s each on 16 vCPUs (AMD EPYC).", "HSE06 band edges of a bulk crystal in our DFT code (2 atoms): 9 s on 16 vCPUs (AMD EPYC)."]}